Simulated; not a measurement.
{"series": "The ions of Mo(NtBu)2Meₙ, in the gas", "what_changes": "the number of Me ligands, n", "about": "These values are gathered from the members' own records, and the series may have further members that aren't given here. A pair of members is compared in the methods that have both. The methods disagree on it if two put it in opposite orders, each by more than any stated margin, and it's otherwise too close to tell if one is within that margin. Signs are counted likewise. A percentage is null where the mean size is within the margin. Agreement between methods doesn't show that they're right.", "quantities": [{"quantity": "the vertical ionisation energy, in eV", "methods_and_checks": ["Single points in PySCF, in a triple-zeta basis with diffuse functions (quadruple zeta for CCSD(T)), on ωB97X-D3(BJ) structures, with a shared spin–orbit shift and, unless the value is vertical, zero-point energy. A member may never have been made. The check that follows covers only the members that are marked as within it. On 24 measured vertical ionisation energies of transition metals' compounds (d⁰ and d¹⁰ halides and oxides, metallocenes and two carbonyls), ωB97M-V is off by a mean of 0.22 eV (2.3%), which passes the limit of 5% that was set beforehand, as do its trends."], "members": [{"member": "Mo(NtBu)2", "note": "The methods disagree on the spin of Mo(NtBu)2: the singlet is lower in B2GP-PLYP-D3(BJ), by up to 0.08 eV. The relaxed Mo(NtBu)2 is taken as the triplet in every method.", "ωB97M-V": 6.41, "PBE0-D3(BJ)": 6.28, "r²SCAN-D4": 6.22, "B2GP-PLYP-D3(BJ)": 6.09}, {"member": "Mo(NtBu)2Me", "ωB97M-V": 6.94, "PBE0-D3(BJ)": 6.81, "r²SCAN-D4": 6.74, "B2GP-PLYP-D3(BJ)": 6.49}, {"member": "Mo(NtBu)2Me2", "note": "In the reference determinant of B2GP-PLYP-D3(BJ), Mo(NtBu)2Me2⁺ at the neutral's structure is a mixture of spins (⟨S²⟩ is 1.06, against 0.75 for a pure doublet), which makes B2GP-PLYP-D3(BJ) less sure.", "ωB97M-V": 8.37, "PBE0-D3(BJ)": 7.99, "r²SCAN-D4": 7.79, "B2GP-PLYP-D3(BJ)": 8.75}], "agreement": {"margin": 0.05, "all methods": {"on_each_member's_sign": {"agree": 3, "disagree": 0}, "on_each_pair's_order": {"agree": 3, "disagree": 0}}, "PBE0-D3(BJ) against ωB97M-V": {"on_each_member's_sign": {"agree": 3, "disagree": 0}, "on_each_pair's_order": {"agree": 3, "disagree": 0}, "mean_difference": -0.213, "mean_absolute_difference_as_percent_of_the_mean_size": 2.9, "mean_absolute_difference_in_changes_between_members_as_percent_of_their_mean_size": 12.8}, "r²SCAN-D4 against ωB97M-V": {"on_each_member's_sign": {"agree": 3, "disagree": 0}, "on_each_pair's_order": {"agree": 3, "disagree": 0}, "mean_difference": -0.323, "mean_absolute_difference_as_percent_of_the_mean_size": 4.5, "mean_absolute_difference_in_changes_between_members_as_percent_of_their_mean_size": 19.9}, "B2GP-PLYP-D3(BJ) against ωB97M-V": {"on_each_member's_sign": {"agree": 3, "disagree": 0}, "on_each_pair's_order": {"agree": 3, "disagree": 0}, "mean_difference": -0.13, "mean_absolute_difference_as_percent_of_the_mean_size": 5.3, "mean_absolute_difference_in_changes_between_members_as_percent_of_their_mean_size": 42.3}}}, {"quantity": "the adiabatic ionisation energy, in eV", "methods_and_checks": ["Single points in PySCF, in a triple-zeta basis with diffuse functions (quadruple zeta for CCSD(T)), on ωB97X-D3(BJ) structures, with a shared spin–orbit shift and, unless the value is vertical, zero-point energy. A member may never have been made. Each ion has the lowest form that any start reached. Other isomers weren't searched for, and may lie lower. The check that follows covers only the members that are marked as within it. On 23 measured adiabatic ionisation energies of transition metals' compounds (small oxides, carbonyls, Cp compounds and three monofluorides), ωB97M-V is off by a mean of 0.22 eV (2.9%), which passes the limit of 5% that was set beforehand, as do its trends."], "members": [{"member": "Mo(NtBu)2", "note": "The methods disagree on the spin of Mo(NtBu)2: the singlet is lower in B2GP-PLYP-D3(BJ), by up to 0.08 eV. The relaxed Mo(NtBu)2 is taken as the triplet in every method. In B2GP-PLYP-D3(BJ) the adiabatic ionisation energy is above the vertical one, by up to 0.33 eV in electronic energy, which a method's own lowest structures and states couldn't give. These are single points on ωB97X-D3(BJ)'s, so at least one of the two values is poor there. Its own record has more doubts.", "ωB97M-V": 6.25, "PBE0-D3(BJ)": 6.14, "r²SCAN-D4": 6.13, "B2GP-PLYP-D3(BJ)": 6.45}, {"member": "Mo(NtBu)2Me", "ωB97M-V": 6.57, "PBE0-D3(BJ)": 6.41, "r²SCAN-D4": 6.39, "B2GP-PLYP-D3(BJ)": 6.09}, {"member": "Mo(NtBu)2Me2", "note": "In the reference determinant of B2GP-PLYP-D3(BJ), Mo(NtBu)2Me2⁺ is a mixture of spins (⟨S²⟩ is 1.01, against 0.75 for a pure doublet), which makes B2GP-PLYP-D3(BJ) less sure.", "ωB97M-V": 7.72, "PBE0-D3(BJ)": 7.47, "r²SCAN-D4": 7.37, "B2GP-PLYP-D3(BJ)": 8.12}], "agreement": {"margin": 0.05, "all methods": {"on_each_member's_sign": {"agree": 3, "disagree": 0}, "on_each_pair's_order": {"agree": 2, "disagree": 1}}, "PBE0-D3(BJ) against ωB97M-V": {"on_each_member's_sign": {"agree": 3, "disagree": 0}, "on_each_pair's_order": {"agree": 3, "disagree": 0}, "mean_difference": -0.173, "mean_absolute_difference_as_percent_of_the_mean_size": 2.5, "mean_absolute_difference_in_changes_between_members_as_percent_of_their_mean_size": 9.5}, "r²SCAN-D4 against ωB97M-V": {"on_each_member's_sign": {"agree": 3, "disagree": 0}, "on_each_pair's_order": {"agree": 3, "disagree": 0}, "mean_difference": -0.217, "mean_absolute_difference_as_percent_of_the_mean_size": 3.2, "mean_absolute_difference_in_changes_between_members_as_percent_of_their_mean_size": 15.6}, "B2GP-PLYP-D3(BJ) against ωB97M-V": {"on_each_member's_sign": {"agree": 3, "disagree": 0}, "on_each_pair's_order": {"agree": 2, "disagree": 1}, "mean_difference": 0.04, "mean_absolute_difference_as_percent_of_the_mean_size": 5.3, "mean_absolute_difference_in_changes_between_members_as_percent_of_their_mean_size": 59.9}}}, {"quantity": "the adiabatic electron affinity, in eV", "methods_and_checks": ["Single points in PySCF, in a triple-zeta basis with diffuse functions (quadruple zeta for CCSD(T)), on ωB97X-D3(BJ) structures, with a shared spin–orbit shift and, unless the value is vertical, zero-point energy. A member may never have been made. Each ion has the lowest form that any start reached. Other isomers weren't searched for, and may lie lower. The check that follows covers only the members that are marked as within it. On 36 measured adiabatic electron affinities of transition metals' compounds (mostly oxides and carbonyls, with only two halides), ωB97M-V is off by a mean of 0.20 eV (9.8%), which passes the limit of 12% that was set beforehand, as do its trends."], "members": [{"member": "Mo(NtBu)2", "note": "The methods disagree on the spin of Mo(NtBu)2: the singlet is lower in B2GP-PLYP-D3(BJ), by up to 0.08 eV. The relaxed Mo(NtBu)2 is taken as the triplet in every method.", "ωB97M-V": 1.4, "PBE0-D3(BJ)": 1.31, "r²SCAN-D4": 1.26, "B2GP-PLYP-D3(BJ)": 1.11}, {"member": "Mo(NtBu)2Me", "note": "The methods disagree on the spin of Mo(NtBu)2Me⁻: the triplet is lower in PBE0-D3(BJ), by up to 0.04 eV. The relaxed Mo(NtBu)2Me⁻ is taken as the singlet in every method.", "ωB97M-V": 1.26, "PBE0-D3(BJ)": 0.99, "r²SCAN-D4": 0.96, "B2GP-PLYP-D3(BJ)": 1.04}, {"member": "Mo(NtBu)2Me2", "ωB97M-V": 0.96, "PBE0-D3(BJ)": 0.78, "r²SCAN-D4": 0.72, "B2GP-PLYP-D3(BJ)": 0.52}], "agreement": {"margin": 0.05, "all methods": {"on_each_member's_sign": {"agree": 3, "disagree": 0}, "on_each_pair's_order": {"agree": 3, "disagree": 0}}, "PBE0-D3(BJ) against ωB97M-V": {"on_each_member's_sign": {"agree": 3, "disagree": 0}, "on_each_pair's_order": {"agree": 3, "disagree": 0}, "mean_difference": -0.18, "mean_absolute_difference_as_percent_of_the_mean_size": 14.9, "mean_absolute_difference_in_changes_between_members_as_percent_of_their_mean_size": 40.9}, "r²SCAN-D4 against ωB97M-V": {"on_each_member's_sign": {"agree": 3, "disagree": 0}, "on_each_pair's_order": {"agree": 3, "disagree": 0}, "mean_difference": -0.227, "mean_absolute_difference_as_percent_of_the_mean_size": 18.8, "mean_absolute_difference_in_changes_between_members_as_percent_of_their_mean_size": 36.4}, "B2GP-PLYP-D3(BJ) against ωB97M-V": {"on_each_member's_sign": {"agree": 3, "disagree": 0}, "on_each_pair's_order": {"agree": 3, "disagree": 0}, "mean_difference": -0.317, "mean_absolute_difference_as_percent_of_the_mean_size": 26.2, "mean_absolute_difference_in_changes_between_members_as_percent_of_their_mean_size": 50.0}}}, {"quantity": "the peak of the total cross section for ionisation by electrons, in Å²", "methods_and_checks": ["The binary-encounter-Bethe (BEB) model, on PySCF's Hartree–Fock orbitals with its threshold moved to DFT's ionisation energy, or on G₀W₀'s levels from ωB97X-D3(BJ). Both have core potentials beyond Ne. On 1 measured peak cross section of a transition metal's compound, BEB on Hartree–Fock's levels is off by 0.30 Å² (2.0%), but that is too few to judge."], "members": [{"member": "Mo(NtBu)2", "note": "The methods disagree on the spin of Mo(NtBu)2: the singlet is lower in B2GP-PLYP-D3(BJ), by up to 0.08 eV. The relaxed Mo(NtBu)2 is taken as the triplet in every method.", "BEB on Hartree–Fock's levels": 29.7, "BEB on G₀W₀'s levels": 35.1}, {"member": "Mo(NtBu)2Me", "BEB on Hartree–Fock's levels": 32.3, "BEB on G₀W₀'s levels": 37.8}, {"member": "Mo(NtBu)2Me2", "BEB on Hartree–Fock's levels": 35.2, "BEB on G₀W₀'s levels": 40.8}], "agreement": {"BEB on G₀W₀'s levels against BEB on Hartree–Fock's levels": {"on_each_member's_sign": {"agree": 3, "disagree": 0}, "on_each_pair's_order": {"agree": 3, "disagree": 0}, "mean_difference": 5.5, "mean_absolute_difference_as_percent_of_the_mean_size": 17.0, "mean_absolute_difference_in_changes_between_members_as_percent_of_their_mean_size": 3.6}}}, {"quantity": "the mean static electronic polarisability, in Å³", "methods_and_checks": ["ωB97M-V without its VV10 term, in PySCF, with all electrons in x2c-TZVPPall and diffuse functions. The polarisability is the electronic part alone, from the dipole in small static fields. The check that follows covers only the members that are marked as within it. On 16 measured polarisabilities (of hydrides, halides, three metallocenes and OsO4), ωB97M-V is off by a mean of 0.31 Å³ (3.6%), which passes the limit of 6% that was set beforehand, as do its trends."], "members": [{"member": "Mo(NtBu)2", "note": "The methods disagree on the spin of Mo(NtBu)2: the singlet is lower in B2GP-PLYP-D3(BJ), by up to 0.08 eV. The relaxed Mo(NtBu)2 is taken as the triplet in every method.", "ωB97M-V": 26.3}, {"member": "Mo(NtBu)2Me", "ωB97M-V": 27.1}, {"member": "Mo(NtBu)2Me2", "ωB97M-V": 28.7}]}]}